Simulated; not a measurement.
{"formula": "CsNpTaO6", "space_group": "Imma", "property": "orbital make-up of the electronic states", "method": {"name": "r²SCAN+U (U = 1 eV on Np), with Löwdin's projections of the states", "program": "dft", "known_error": "We haven't tested it with a U on an f shell, and without a U another choice of orbitals often changes a share by 10 to 60% of itself, and typically moves a centre by 0.1 eV, or by 0.3 for an early metal's d and 0.7 for a metal's p."}, "notes": ["The DFT code projects the states on free atoms' orbitals, made orthogonal by Löwdin's method, and our own script averages over energy, so counts and shares are approximate.", "A shell's centre is the mean energy of the middle 80% of its filled states, over all its element's atoms, and its marks are the means around their 10% and 90% points. Its count includes its share of the bonds, so a formally empty shell has one too.", "What a shell has below the lowest energy that is counted, as in the 2s bands of N, O and F, is left out, so its count can be short.", "Energies are from the valence-band top, and states are counted down to −12 eV, or −17 for Cs 5p. A shell may have gaps between its marks, so its centre is a mean and needn't be a level. Weight in a distant band can pull a mark far out, and the centre too.", "The U lowers the filled states of the shell that it acts on and raises the empty ones, so these figures depend on its size.", "In reality the 5f states of Np are much changed by spin–orbit coupling and by correlation, which are left out, so their figures are only a rough guide.", "The shares of the highest filled and the lowest empty state are means over any states that are degenerate with them. Those within 0.3 eV can differ, since a flatter band nearby can outweigh that state.", "The rest of the states lies in shells that aren't named, such as most elements' outer s, or in no orbital, as between the atoms. Most metals' empty p shells aren't projected on, so their neighbours' counts and shares take in part of that weight.", "The empty d shell of Cs isn't projected on, so the other atoms' shares take in part of that weight.", "The d shell of Np is wide enough to take in part of the neighbours' states, so its weight in the filled states can be too high.", "These states are calculated without spin–orbit coupling, which would split Cs 5p and Ta 5d.", "The remaining notes are on the crystal's structure and ground state.", "The ground state's moments on neptunium are the spins alone, without the orbital moments that spin–orbit coupling brings. The real moments on neptunium, and their order, may be quite different, or they may vanish.", "With spin–orbit coupling a gap in r²SCAN+U is usually too narrow, so it needn't be nearer the real one than the gap without.", "r²SCAN+U can choose the wrong magnetic order, or give one to a crystal that really has none."], "caution": "The crystal's structure or ground state is in some doubt; see the notes after the results.", "values": {"filled_shells": {"Cs 5p": {"electrons_per_atom": 6.0, "centre_eV": -6.47, "lower_mark_eV": -6.6, "upper_mark_eV": -6.1}, "Np 6d": {"electrons_per_atom": 1.6, "centre_eV": -3.29, "lower_mark_eV": -4.8, "upper_mark_eV": -1.6}, "Np 5f": {"electrons_per_atom": 3.5, "centre_eV": -1.48, "lower_mark_eV": -3.1, "upper_mark_eV": -0.4}, "Ta 5d": {"electrons_per_atom": 2.3, "centre_eV": -3.55, "lower_mark_eV": -4.9, "upper_mark_eV": -1.7}, "O 2p": {"electrons_per_atom": 4.7, "centre_eV": -2.14, "lower_mark_eV": -4.2, "upper_mark_eV": -0.5}}, "shares_within_0.3_eV_of_the_valence_band_top_percent": {"O 2p": 89, "Np 5f": 5, "the rest": 5}, "shares_within_0.3_eV_of_the_conduction_band_bottom_percent": {"Np 5f": 85, "O 2p": 8, "Ta 5d": 5, "Np 6d": 1, "the rest": 2}, "shares_of_the_highest_filled_state_percent": {"O 2p": 85, "Np 5f": 10, "Ta 5d": 1, "the rest": 4}, "shares_of_the_lowest_empty_state_percent": {"Np 5f": 85, "O 2p": 6, "Ta 5d": 5, "the rest": 3}}, "structure": {"cell": {"a": 7.435, "b": 7.787, "c": 10.706}, "sites": [["Cs", "4e", 0, 0.25, 0.6157], ["Np", "4a", 0, 0, 0], ["Ta", "4c", 0.25, 0.25, 0.25], ["O", "4e", 0, 0.25, 0.3059], ["O", "4e", 0, 0.25, 0.9265], ["O", "16j", 0.1942, 0.0674, 0.1253]], "relaxed_in": "r²SCAN+U (U = 1 eV on Np)", "starting_structure": "a calculated one from the Alexandria database"}, "ground_state": {"method": "r²SCAN+U", "program": "dft", "energy_above_hull_meV_per_atom": 0, "magnetic_order": "antiferromagnetic"}, "notes_on_the_results": {"notes": ["The highest energy at which Cs 5p holds most of the states is −6.30 eV, and the next band begins 1.00 eV above that.", "The remaining notes are on the crystal's structure and ground state.", "The electrons with a U may settle in several states, and this is the lowest that a search found in this cell.", "The ground state's band edges weren't searched for again with spin–orbit coupling, so its gap with that may be too wide."]}, "run_times": {"this_property": ["r²SCAN+U single point with density of states (36 atoms, 48 k-points, 336-point k-mesh for the density of states, spin-polarised): 3.4 min on 16 vCPUs (Intel Xeon)."]}}